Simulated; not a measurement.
{"formula": "CaLa2ThN4", "space_group": "I4/mmm", "property": "electric field gradients and quadrupole couplings", "method": {"name": "r²SCAN", "program": "dft", "known_error": "In our tests on 74 crystals, 83 quadrupole couplings of various elements lay typically 10% from the measured ones, and within 25% four times in five, though small ones can be far off."}, "notes": ["The gradients are for atoms at rest. Vzz is the tensor's principal value of largest size. A coupling is the size of eQVzz/h, for the isotope's tabulated quadrupole moment Q (Stone, IAEA, INDC(NDS)-0833, 2021). A site's number counts its element's sites in the structure's order.", "Spin–orbit coupling is left out, which can move the gradients at and beside Th. In our tests it moved some heavy elements' by next to nothing, and Bi's in Bi₂Se₃ by over half.", "We haven't compared a gradient at Th with measurement, so the known error doesn't cover it.", "The remaining notes are on the crystal's structure and ground state.", "With spin–orbit coupling a gap in r²SCAN is usually too narrow, so it needn't be nearer the real one than the gap without."], "caution": "Some of these results are doubtful; see the notes after them.", "structure": {"cell": {"a": 5.153, "c": 10.711}, "sites": [["Ca", "2a", 0, 0, 0], ["La", "4d", 0, 0.5, 0.25], ["Th", "2b", 0, 0, 0.5], ["N", "4c", 0, 0.5, 0], ["N", "4e", 0, 0, 0.2746]], "relaxed_in": "r²SCAN", "starting_structure": "a calculated one from the Alexandria database"}, "values": {"sites": {"Ca": {"Vzz_1e21_V_per_m2": 4.63, "asymmetry": 0.0, "isotope": "43Ca", "quadrupole_coupling_size_MHz": 4.57, "highest_NQR_line_MHz": 0.979}, "La": {"Vzz_1e21_V_per_m2": 1.38, "asymmetry": 0.0, "isotope": "139La", "quadrupole_coupling_size_MHz": 6.85, "highest_NQR_line_MHz": 1.47}, "Th": {"Vzz_1e21_V_per_m2": -19.5, "asymmetry": 0.0, "isotope": "229Th", "quadrupole_coupling_size_MHz": 1466, "highest_NQR_line_MHz": 440}, "N1": {"Vzz_1e21_V_per_m2": 1.94, "asymmetry": 0.84, "Vzz_axis": "at right angles to c (towards a neighbouring Ca)", "isotope": "14N", "quadrupole_coupling_size_MHz": 0.96, "highest_NQR_line_MHz": 0.921}, "N2": {"Vzz_1e21_V_per_m2": 0.41, "asymmetry": 0.0, "Vzz_axis": "along c (towards a neighbouring Th)", "isotope": "14N", "quadrupole_coupling_size_MHz": 0.202, "highest_NQR_line_MHz": 0.152}}}, "ground_state": {"method": "r²SCAN", "program": "dft", "energy_above_hull_meV_per_atom": 15, "magnetic_order": "none"}, "notes_on_the_results": {"notes": ["By Löwdin's projections, N1's p orbital along the axis of Vzz holds 1.39 electrons, and the two across it 1.41 each on average; N2's p orbital along the axis of Vzz holds 1.39 electrons, and the two across it 1.38 each on average. These counts move charge from anions to cations, so they compare only between sites with like neighbours, and to about 0.03 electron. In our tests an imbalance of under 0.2 electron followed the gradient poorly.", "Where the asymmetry is near 1, Vzz's sign and axis say little.", "The remaining notes are on the crystal's structure and ground state.", "At its size, the gap in r²SCAN is typically 20 to 40% too narrow, by our tests, and can be under half the real one."]}, "run_times": {"this_property": ["r²SCAN single point with electric field gradients (8 atoms, 245 k-points): 14 s on 4 vCPUs (Intel Xeon).", "r²SCAN single point (8 atoms, 245 k-points): 12 s on 4 vCPUs (Intel Xeon).", "Together these used 1.7 vCPU-minutes."]}}